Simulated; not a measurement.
{"formula": "Na2SnTeO6", "space_group": "P-31c", "property": "electric field gradients and quadrupole couplings", "method": {"name": "r²SCAN", "program": "dft", "known_error": "In our tests on 74 crystals, 83 quadrupole couplings of various elements lay typically 10% from the measured ones, and within 25% four times in five, though small ones can be far off."}, "notes": ["The gradients are for atoms at rest. Vzz is the tensor's principal value of largest size. A coupling is the size of eQVzz/h, for the isotope's tabulated quadrupole moment Q (Stone, IAEA, INDC(NDS)-0833, 2021).", "Spin–orbit coupling is left out, which can move the gradients at and beside Sn and Te. In our tests it moved some heavy elements' by next to nothing, and Bi's in Bi₂Se₃ by over half.", "The remaining notes are on the crystal's structure and ground state.", "The gap in r²SCAN is typically 20 to 30% too narrow, by our tests."], "values": {"sites": {"Na": {"Vzz_1e21_V_per_m2": 0.5, "asymmetry": 0.0, "Vzz_axis": "along c", "isotope": "23Na", "quadrupole_coupling_size_MHz": 1.26, "highest_NQR_line_MHz": 0.629}, "Sn": {"Vzz_1e21_V_per_m2": 4.85, "asymmetry": 0.0}, "Te": {"Vzz_1e21_V_per_m2": 1.82, "asymmetry": 0.0}, "O": {"Vzz_1e21_V_per_m2": 10.8, "asymmetry": 0.63, "isotope": "17O", "quadrupole_coupling_size_MHz": 6.71, "highest_NQR_line_MHz": 1.89}}}, "structure": {"cell": {"a": 5.331, "c": 10.733}, "sites": [["Na", "4f", "1/3", "2/3", 0.5468], ["Sn", "2c", "1/3", "2/3", 0.25], ["Te", "2a", 0, 0, 0.25], ["O", "12i", 0.0396, 0.3171, 0.1459]], "relaxed_in": "r²SCAN", "starting_structure": "a calculated one from the Materials Cloud three-dimensional crystals database, as copied in the data set Massive Atomic Diversity"}, "ground_state": {"method": "r²SCAN", "program": "dft", "energy_above_hull_meV_per_atom": 33, "magnetic_order": "none"}, "notes_on_the_results": {"notes": ["The remaining notes are on the crystal's structure and ground state.", "The crystal lies 33 meV per atom above another structure of this formula, one from our own calculations in space group R3."]}, "run_times": {"this_property": ["r²SCAN single point with electric field gradients (20 atoms, 196 k-points): 14 s on 4 vCPUs (AMD EPYC)."]}}